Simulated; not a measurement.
{"series": "dissociative adsorption, as the face changes (reaction: Zn(CH₃)₂(g) → ZnCH₃* + CH₃*; crystal: InAs; cover of the other sites: none)", "what_changes": "the face", "about": "These values are gathered from the members' own records, and the series may have further members that aren't given here. A pair of members is compared in the methods that have both. The methods disagree on it if two put it in opposite orders, each by more than any stated margin, and it's otherwise too close to tell if one is within that margin. Signs are counted likewise. A percentage is null where the mean size is within the margin. Agreement between methods doesn't show that they're right.", "quantities": [{"quantity": "the adsorption energy, in eV", "methods_and_checks": ["Plane-wave PAW DFT on slabs in the DFT code, with no zero-point terms. A learned potential proposed the structures, r²SCAN+rVV10 converged them, and any other method is a single point on those. This sort of step missed our check against measurements. Against 3 measured activation energies of hydrides' and HCl's sticking on Si(001) and Ge(001), with zero-point terms added and the lowest of our mechanisms for each, r²SCAN+rVV10 was off by 0.33 eV on average (98% of their mean size), and too low in each. On the same structures the error was 0.26 eV (77%) in HSE06-D3(BJ), 0.21 eV (62%) in rev-vdW-DF2, 0.19 eV (57%) in RPBE. An apparent activation energy of sticking is only a rough measure of the saddle's energy from the gas. RPBE has no dispersion term, so can put a state that dispersion binds, as it does a large adsorbed molecule, far too high. The methods' agreement is therefore also counted without it."], "members": [{"member": "(001)-β2(2×4), at the two atoms of one dimer (bare As and bare As)", "note": "Its own record lists a doubt.", "r²SCAN+rVV10": -0.83, "HSE06-D3(BJ)": -0.94, "rev-vdW-DF2": -0.55, "RPBE": 0.32}, {"member": "(110), at two bonded surface atoms (bare In and bare As)", "r²SCAN+rVV10": -0.84, "HSE06-D3(BJ)": -0.93, "rev-vdW-DF2": -0.54, "RPBE": 0.35, "ωB97M-V": -0.86}, {"member": "(111)B-2×2, at two atoms of one trimer (bare As and bare As)", "note": "Its own record lists a doubt. In its lowest product a fragment is also bonded to a further atom of the surface, and other members may have missed such a form.", "r²SCAN+rVV10": -0.53, "HSE06-D3(BJ)": -0.66, "rev-vdW-DF2": -0.38, "RPBE": 0.41}], "agreement": {"margin": 0.03, "all methods but RPBE": {"on_each_member's_sign": {"agree": 3, "disagree": 0}, "on_each_pair's_order": {"agree": 2, "disagree": 0, "too_close_to_tell": 1}}, "all methods": {"on_each_member's_sign": {"agree": 0, "disagree": 3}, "on_each_pair's_order": {"agree": 2, "disagree": 0, "too_close_to_tell": 1}}, "HSE06-D3(BJ) against r²SCAN+rVV10": {"on_each_member's_sign": {"agree": 3, "disagree": 0}, "on_each_pair's_order": {"agree": 2, "disagree": 0, "too_close_to_tell": 1}, "mean_difference": -0.11, "mean_absolute_difference_as_percent_of_the_mean_size": 15.0, "mean_absolute_difference_in_changes_between_members_as_percent_of_their_mean_size": 12.9}, "rev-vdW-DF2 against r²SCAN+rVV10": {"on_each_member's_sign": {"agree": 3, "disagree": 0}, "on_each_pair's_order": {"agree": 2, "disagree": 0, "too_close_to_tell": 1}, "mean_difference": 0.243, "mean_absolute_difference_as_percent_of_the_mean_size": 33.2, "mean_absolute_difference_in_changes_between_members_as_percent_of_their_mean_size": 48.4}, "RPBE against r²SCAN+rVV10": {"on_each_member's_sign": {"agree": 0, "disagree": 3}, "on_each_pair's_order": {"agree": 2, "disagree": 0, "too_close_to_tell": 1}, "mean_difference": 1.09, "mean_absolute_difference_as_percent_of_the_mean_size": 149.1, "mean_absolute_difference_in_changes_between_members_as_percent_of_their_mean_size": 80.6}}}, {"quantity": "the reaction energy, in eV", "methods_and_checks": ["Plane-wave PAW DFT on slabs in the DFT code, with no zero-point terms. A learned potential proposed the structures, r²SCAN+rVV10 converged them, and any other method is a single point on those. This sort of step missed our check against measurements. Against 3 measured activation energies of hydrides' and HCl's sticking on Si(001) and Ge(001), with zero-point terms added and the lowest of our mechanisms for each, r²SCAN+rVV10 was off by 0.33 eV on average (98% of their mean size), and too low in each. On the same structures the error was 0.26 eV (77%) in HSE06-D3(BJ), 0.21 eV (62%) in rev-vdW-DF2, 0.19 eV (57%) in RPBE. An apparent activation energy of sticking is only a rough measure of the saddle's energy from the gas. RPBE has no dispersion term, so can put a state that dispersion binds, as it does a large adsorbed molecule, far too high. The methods' agreement is therefore also counted without it."], "members": [{"member": "(001)-β2(2×4), at the two atoms of one dimer (bare As and bare As)", "note": "Its own record lists a doubt.", "r²SCAN+rVV10": -1.15, "HSE06-D3(BJ)": -1.3, "rev-vdW-DF2": -0.81, "RPBE": -0.18}, {"member": "(110), at two bonded surface atoms (bare In and bare As)", "r²SCAN+rVV10": -1.1, "HSE06-D3(BJ)": -1.28, "rev-vdW-DF2": -0.83, "RPBE": -0.14, "ωB97M-V": -1.17}, {"member": "(111)B-2×2, at two atoms of one trimer (bare As and bare As)", "note": "Its own record lists a doubt. In its lowest product a fragment is also bonded to a further atom of the surface, and other members may have missed such a form.", "r²SCAN+rVV10": -0.99, "HSE06-D3(BJ)": -1.2, "rev-vdW-DF2": -0.69, "RPBE": 0.04}], "agreement": {"margin": 0.03, "all methods but RPBE": {"on_each_member's_sign": {"agree": 3, "disagree": 0}, "on_each_pair's_order": {"agree": 2, "disagree": 0, "too_close_to_tell": 1}}, "all methods": {"on_each_member's_sign": {"agree": 2, "disagree": 1}, "on_each_pair's_order": {"agree": 2, "disagree": 0, "too_close_to_tell": 1}}, "HSE06-D3(BJ) against r²SCAN+rVV10": {"on_each_member's_sign": {"agree": 3, "disagree": 0}, "on_each_pair's_order": {"agree": 2, "disagree": 0, "too_close_to_tell": 1}, "mean_difference": -0.18, "mean_absolute_difference_as_percent_of_the_mean_size": 16.7, "mean_absolute_difference_in_changes_between_members_as_percent_of_their_mean_size": 37.5}, "rev-vdW-DF2 against r²SCAN+rVV10": {"on_each_member's_sign": {"agree": 3, "disagree": 0}, "on_each_pair's_order": {"agree": 2, "disagree": 0, "too_close_to_tell": 1}, "mean_difference": 0.303, "mean_absolute_difference_as_percent_of_the_mean_size": 28.1, "mean_absolute_difference_in_changes_between_members_as_percent_of_their_mean_size": 43.7}, "RPBE against r²SCAN+rVV10": {"on_each_member's_sign": {"agree": 2, "disagree": 1}, "on_each_pair's_order": {"agree": 3, "disagree": 0}, "mean_difference": 0.987, "mean_absolute_difference_as_percent_of_the_mean_size": 91.4, "mean_absolute_difference_in_changes_between_members_as_percent_of_their_mean_size": 43.7}}}]}